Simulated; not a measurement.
{"material": "amorphous Al₅₀Sr₃₂Ti₁₈ oxide", "nominal_atomic_percent": {"Al": 20.58, "O": 58.85, "Sr": 13.17, "Ti": 7.41}, "how_its_cells_were_made": "The learned potential PET-MAD-S 1.6 cooled 6 melts of about 97 atoms (starting temperature 3400 to 4200 K) at 75 to 92 K/ps, with its pressure corrected to DFT's, to 45% of their starting temperature, and then to 300 K in a few ps. VASP, in r²SCAN+rVV10 without spin, then relaxed each glass's atoms and volume at 0 K. Springs kept the hot anions from pairing. So fast a quench leaves more disorder than a real glass has, and the composition may really crystallise or unmix.", "cell": "Number 6 of 6. One cell's values scatter about the glass's.", "atoms_in_the_cell": {"Al": 20, "O": 56, "Sr": 12, "Ti": 7}, "structure": {"method": "A learned potential's quench, last relaxed in r²SCAN+rVV10 by our DFT code.", "cubic_cell_side_angstrom": 10.903, "positions_angstrom": {"Al": [[7.35, 7.24, 6.07], [5.69, 6.35, 2.59], [8.64, 5.38, 3.2], [7.55, 0.23, 1.4], [2.1, 4.13, 3.48], [6.33, 9.0, 3.48], [4.14, 10.35, 5.15], [4.81, 0.63, 2.61], [1.76, 3.09, 1.01], [9.62, 4.36, 0.5], [8.04, 2.0, 9.47], [0.86, 3.21, 5.72], [4.03, 2.37, 5.23], [1.84, 9.29, 2.9], [1.88, 1.07, 3.61], [10.44, 10.48, 1.35], [5.53, 9.07, 7.65], [4.2, 6.66, 8.88], [6.3, 4.54, 4.95], [5.45, 3.78, 8.91]], "O": [[6.72, 2.68, 8.57], [0.92, 8.19, 3.81], [2.71, 10.24, 4.12], [7.18, 9.44, 1.98], [6.35, 1.3, 2.12], [0.44, 4.36, 4.37], [0.4, 4.01, 0.43], [6.14, 10.61, 8.13], [5.53, 5.51, 9.05], [3.23, 6.03, 7.57], [7.91, 4.33, 4.36], [5.26, 5.86, 1.0], [0.88, 10.8, 2.53], [9.32, 6.13, 0.34], [2.19, 8.92, 1.22], [5.64, 3.0, 5.36], [4.39, 8.99, 6.23], [5.04, 7.88, 3.06], [10.35, 9.07, 6.7], [0.97, 6.69, 6.07], [2.74, 3.59, 5.11], [0.69, 0.65, 7.59], [7.46, 6.51, 2.38], [2.56, 4.21, 9.8], [5.29, 5.01, 3.58], [8.88, 4.06, 2.03], [6.15, 5.97, 5.95], [4.05, 10.86, 1.2], [7.01, 8.12, 7.54], [0.89, 1.52, 5.0], [8.89, 6.54, 6.61], [1.23, 3.62, 7.41], [2.24, 5.91, 3.48], [4.03, 0.86, 6.13], [5.44, 10.46, 3.95], [2.88, 10.29, 9.62], [3.7, 1.65, 3.55], [2.22, 1.7, 0.09], [10.03, 2.81, 6.23], [8.99, 1.16, 8.22], [9.85, 6.55, 3.54], [9.16, 0.53, 2.01], [8.96, 0.43, 5.33], [7.38, 8.36, 4.71], [7.54, 0.69, 10.59], [3.26, 6.58, 10.41], [7.57, 8.06, 10.54], [4.61, 8.31, 8.9], [5.02, 3.42, 10.62], [0.31, 10.74, 10.72], [8.87, 3.4, 10.15], [9.89, 8.78, 1.36], [10.51, 7.32, 8.89], [2.98, 4.23, 1.66], [1.4, 2.59, 2.67], [4.16, 3.18, 7.87]], "Sr": [[7.98, 6.13, 8.99], [8.49, 9.71, 8.85], [0.37, 2.21, 9.33], [1.98, 9.71, 7.43], [9.61, 9.26, 4.26], [3.82, 6.65, 5.26], [6.84, 1.26, 6.47], [4.6, 8.48, 0.48], [9.62, 2.38, 3.72], [0.83, 7.04, 0.11], [6.44, 3.59, 1.72], [4.81, 0.99, 9.71]], "Ti": [[0.64, 6.38, 4.28], [8.43, 7.66, 1.08], [10.45, 7.34, 7.11], [2.74, 4.3, 8.02], [3.89, 4.91, 0.2], [10.12, 1.08, 6.62], [2.19, 10.72, 0.24]]}}, "density": {"method": "The volume that VASP's r²SCAN+rVV10 gave after the learned potential's quench.", "known_error": "It was 4% from the measured density (root mean square) in 45 oxide glasses and dense films.", "g_per_cm3": 3.62}, "thermal_conductivity": {"method": "Calculated by the harmonic theory of Allen and Feldman, in r²SCAN+rVV10 without spin, by our plane-wave PAW DFT code. That relaxed the cell's atoms again at its volume, to 0.003 eV/Å, and found its force constants by perturbation theory, at 500 eV and Γ. They were interpolated to 4×4×4 wavevectors, with the long-ranged forces of the Born charges. A mode's diffusivity sums its couplings to the others by the heat flux, and we gave that sum's delta function a Gaussian's standard deviation of 1.2 meV, which is four spacings of the lower half of the modes. The modes have Bose–Einstein statistics, and the structure is frozen at every temperature. Anharmonicity, the long free paths of sound waves, any electrons' heat and a film's interfaces are left out.", "known_error": "It usually reads low, and it failed its check on films. For about 55 bulk oxide glasses at room temperature, it gave a median 0.8 of the measured value, and 0.65 to 1.1 for eight in ten. About a quarter of those were measured as diffusivities, which we multiplied by our own heat capacities. For 19 oxide and nitride films the median was 0.8 too, but that range was 0.5 to 1.6, and it predicted the changes between one laboratory's films no better than assuming none. In–Zn and In–Ga–Zn oxides read 0.45 to 0.75, and no oxide of Hf or Zr could be checked. Other temperatures are nearly unchecked, and the cold values can be much lower still, as Si₃N₄'s was at 100 K.", "cautions": ["Some of these results are doubtful; see the notes after them."], "at_300_k_w_per_m_k": 0.837, "along_x_y_and_z_at_300_k_w_per_m_k": [0.853, 0.903, 0.756], "by_temperature_w_per_m_k": {"100 K": 0.439, "150 K": 0.597, "200 K": 0.705, "250 K": 0.782, "300 K": 0.837, "400 K": 0.91, "500 K": 0.952, "600 K": 0.979}, "notes_on_the_results": {"cautions": ["In this cell, some interpolated modes away from Γ are imaginary, and are left out."]}}, "dielectric_response": {"method": "Perturbation theory in r²SCAN+rVV10 by our DFT code, on a shifted 2×2×2 mesh, with the ions' part from the harmonic modes at Γ. One soft mode can dominate that part in a cell.", "known_error": "These weren't themselves checked against measurements. In 356 oxide cells both constants were a median 2% above those of a method in VASP, whose static constant erred by about 25% against measured oxides. That one was 1.6 to 1.8 times too high for five of nine films with much La or Zr, and only 0.4 to 0.6 of the four highest measured constants, those of Nb₂O₅, SrTa₂O₆, LaLuO₃ and a bismuth borate.", "electronic_dielectric_constant": 3.1, "static_dielectric_constant": 11.8, "mean_born_charges_e": {"Al": 2.67, "O": -1.96, "Sr": 2.48, "Ti": 3.8}}, "run_times": ["r²SCAN+rVV10 relaxation, perturbation theory with a field and Allen–Feldman sums in our DFT code (95 atoms): 373 s on 16 vCPUs (AMD EPYC)."]}